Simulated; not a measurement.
{"formula": "Cd4Te2SeS", "space_group": "I-42m", "property": "Raman spectrum", "method": {"name": "harmonic modes at Γ, from force constants by displacements in r²SCAN+rVV10, and Born charges and Raman tensors by perturbation theory in r²SCAN, with Placzek's formula for a powder's areas at 532 nm and 300 K, off resonance", "program": "The DFT code, with our own scripts for the modes, their symmetries and their areas", "known_error": "In our tests on 40 insulators, half of 110 measured Raman lines were met within 1.4%, and nine in ten within 7%; the line of largest area was the one that is measured strongest in 8 of 10 crystals (whose spectra we took from memory), and no efficiency was set against a measured one."}, "notes": ["Strongest means of largest area. Widths aren't calculated, and a narrow line may stand taller.", "Only a few kinds of bond are examined in naming a mode's motion, so it may also stretch others.", "Stability away from Γ wasn't calculated.", "The values leave out spin–orbit coupling.", "The remaining notes are on the crystal's structure and ground state.", "Without spin–orbit coupling, a narrow gap in r²SCAN+rVV10 of a compound of Sb, Te, Hg or Tl can be too wide as well as too narrow.", "With spin–orbit coupling a gap in r²SCAN+rVV10 is usually too narrow, so it needn't be nearer the real one than the gap without."], "caution": "Some of these results are doubtful; see the notes after them.", "structure": {"cell": {"a": 6.262, "c": 12.422}, "sites": [["Cd", "8i", 0.2426, 0.2426, 0.3871], ["Te", "4d", 0, 0.5, 0.25], ["Se", "2a", 0, 0, 0], ["S", "2b", 0, 0, 0.5]], "relaxed_in": "r²SCAN+rVV10", "starting_structure": "a calculated one from the Alexandria database"}, "values": {"lines_allowed_by_symmetry": 14, "strongest_line_cm-1": 136, "strongest_line_percent_of_area": 73, "strongest_line_efficiency_1e-9_per_cm_per_sr": 820, "total_efficiency_1e-9_per_cm_per_sr": 1100, "lines": [{"frequency_cm-1": 37, "symmetry": "E", "area_percent_of_strongest": null, "kinetic_energy_and_motion": "Cd 71%, Te 17%"}, {"frequency_cm-1": 48, "symmetry": "E", "area_percent_of_strongest": null, "kinetic_energy_and_motion": "Cd 72%, Te 25%"}, {"frequency_cm-1": 55, "symmetry": "B1", "area_percent_of_strongest": "<1", "kinetic_energy_and_motion": "Cd 60%, Te 40%"}, {"frequency_cm-1": 57, "symmetry": "B2", "area_percent_of_strongest": "<1", "kinetic_energy_and_motion": "Cd 80%"}, {"frequency_cm-1": 125, "symmetry": "A1", "area_percent_of_strongest": 3, "kinetic_energy_and_motion": "Cd 100%"}, {"frequency_cm-1": 136, "symmetry": "A1", "area_percent_of_strongest": 100, "kinetic_energy_and_motion": "Cd 100%"}, {"frequency_cm-1": 146, "symmetry": "E", "area_percent_of_strongest": 5, "kinetic_energy_and_motion": "Te 64%, Cd 22%"}, {"frequency_cm-1": 146, "symmetry": "B2", "area_percent_of_strongest": 1, "kinetic_energy_and_motion": "Te 65%, Cd 35%"}, {"frequency_cm-1": 149, "symmetry": "E", "area_percent_of_strongest": 2, "kinetic_energy_and_motion": "Te 53%, Cd 46%"}, {"frequency_cm-1": 157, "symmetry": "B1", "area_percent_of_strongest": 2, "kinetic_energy_and_motion": "Te 60%, Cd 40%"}, {"frequency_cm-1": 163, "symmetry": "B2", "area_percent_of_strongest": 3, "kinetic_energy_and_motion": "Se 75%, Cd 21%; stretches Cd–Se"}, {"frequency_cm-1": 171, "symmetry": "E", "area_percent_of_strongest": 2, "kinetic_energy_and_motion": "Se 65%, Cd 25%; stretches Cd–Se"}, {"frequency_cm-1": 251, "symmetry": "B2", "area_percent_of_strongest": 7, "kinetic_energy_and_motion": "S 89%; stretches Cd–S"}, {"frequency_cm-1": 254, "symmetry": "E", "area_percent_of_strongest": 10, "kinetic_energy_and_motion": "S 89%; stretches Cd–S"}], "optical_modes_by_where_symmetry_allows_them": {"Raman": "2A1 + 2B1", "Raman and infrared": "4B2 + 6E", "neither Raman nor infrared": "A2"}, "mean_electronic_permittivity": 6.89}, "ground_state": {"method": "r²SCAN+rVV10", "program": "dft", "energy_above_hull_meV_per_atom": 26, "magnetic_order": "none"}, "notes_on_the_results": {"notes": ["Its lines under 50 cm⁻¹ aren't counted among the strongest, in the shares or in the efficiencies. They lie close to the laser's own line, and their areas go nearly as the inverse square of an unsure frequency. As calculated, and in percent of the strongest line above 50 cm⁻¹, those areas are 11 at 37 and 12 at 48 cm⁻¹.", "In the vibration at 136 cm⁻¹, with the largest move of an atom taken as 0.1 Å, the first-order changes of length include +0.08 Å for Cd–S (2.57 Å long), +0.02 Å for Cd–Se (2.68 Å long) and −0.06 Å for Cd–Te (2.79 Å long).", "With a least direct gap of only 0.93 eV in r²SCAN+rVV10, the Raman strengths are rough, and in our test a gap of 1.2 eV gave ZnO the wrong strongest line. They grow fast as a gap narrows, so any error in the gap shows in them, and a laser of 2.33 eV that is near the real gap, or above it, gives other strengths, by resonance.", "Polar modes are given at their transverse frequencies, with only the Raman area that is scattered within about 15 cm⁻¹ of those. Their longitudinal and oblique waves scatter at other frequencies, up to 270 cm⁻¹, and are left out of the lines, the total and the shares."]}, "run_times": {"this_property": ["r²SCAN+rVV10 finite-difference Γ-point phonons with their ground state (8 atoms, 5×5×5 k-mesh): 50 s on 16 vCPUs (AMD EPYC).", "r²SCAN DFPT permittivity and Born charges with their ground state (8 atoms, 5×5×5 k-mesh, 9×9×9 k-mesh for the density and further k-points of its own for the field's response): 2.9 min on 4 vCPUs (Intel Xeon 6975P-C).", "r²SCAN DFPT Raman tensors and χ⁽²⁾ with their ground state (8 atoms, 4×4×4 k-mesh, 10×10×10 k-mesh for the density and further k-points of its own for the field's response): 7.4 min on 16 vCPUs (AMD EPYC).", "Together these used 2.4 vCPU-hours."]}}